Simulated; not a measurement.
{"property": "XPS core-level shifts at a defect", "host": "β-Ga₂O₃", "formula": "Ga2O3", "space_group": "C2/m", "defect": "Sr on a site of Ga", "symbol": "Sr_Ga(-1)", "charge": -1, "series": ["Core-level shifts of the host's atoms around a guest on a site of Ga in β-Ga₂O₃"], "method": "Every value is calculated by DFT, and not measured, in the plane-wave PAW program VASP 6.6.1. The cell has 170 sites, on a lattice from r²SCAN in our DFT code, with one mean-value k-point, a cutoff of 410 eV, a finer grid for the density than usual and the PAW files Ga_d_GW, O and Sr_sv. The start is the lowest state of this charge in an earlier search of many sites, shapes and spins, in r²SCAN and HSE06. Its relaxation is in the meta-GGA r²SCAN, as a closed shell. That state's bonds, charges and core levels are used to choose at most three atoms, within 5.5 Å of the defect. On that structure, r²SCAN, the screened hybrid HSE06 and the GGA PBEsol give each one's binding energy as the difference of two total energies (ΔSCF), without and with a whole core hole. Its electron leaves the cell, the valence electrons relax, and the atoms and the other core electrons are held. The hole has no spin, and there is no spin–orbit coupling. Such an energy holds a constant of the PAW file, so only its shift is given, from a reference in the same supercell. Our own code aligns each cell with the perfect one by its far atoms' core levels, and takes out the potential of a charged defect's images, as Kumagai and Oba's point charges (Phys. Rev. B 89, 195205) in the crystal's calculated static permittivity. Bader charges are from critic2, with the smooth valence density summed in the whole density's basins, so they can differ from all-electron ones. The warm-ups start from neutral atoms' density, which in a charged cell draws a harmless warning from VASP's mixer (BRMIX).", "definitions": "A positive shift is to a higher binding energy. It's that between two peaks of one sample, with one Fermi level, in the limit of few defects. A defect that moves the Fermi level also moves all the peaks together, which isn't counted. A charged defect's own potential is counted, with no screening by free carriers or by a nearby defect of the other sign. The initial-state part is from the Kohn–Sham core level in the ground state, and the screening part is the rest, which is negative where the electrons screen the hole better than at the reference. The final state is the one that an SCF with a closed shell reached, and there are no satellites, widths or intensities. Few atoms lie beside a dilute defect, so a shift doesn't show that its peak could be seen. A small v is a vacancy.", "lab_check": "This method missed its lab check, whose mark was a mean miss of 25%. On 36 shifts of a host's atom with one or two known bonds changed, r²SCAN's mean miss was 0.63 eV, or 56% of the measured shifts' mean size (59% in HSE06 and 52% in PBEsol). Of the 34 that were measured at 0.3 eV or more, it gave 33 the right sign and 1 almost no shift, but it gave the smaller shift of Si–H in silicon the wrong sign. All are lines of O, C, Si, Ge or As, so no metal's line was checked, and none was measured at a lone defect in a bulk crystal. They are of the same bond at a surface, at an interface or in a film, where its strain, screening and charge differ. Our shift was too large in 13 of the 14 where our defect was charged (mostly O–H), and too small in 15 of the 22 where it was neutral. On 6 shifts between two forms of a guest, mostly in heavily doped or implanted samples, r²SCAN's mean miss was 2.55 eV (89%), with every sign right. Most of that miss is from two shifts in SiO₂ between forms of opposite charge, which it made about 2.5 times too large.", "known_error": "In our tests in r²SCAN, a cell about twice as large moved 35 shifts at 16 charged defects by a mean 0.02 eV (1.5% of their mean size) and at most 0.08, and 12 shifts at 6 neutral ones by a mean 0.04 eV (6%) and at most 0.15, at a deep defect in silicon. A cutoff of 600 eV with harder PAW files for the light elements moved 20 shifts by a mean 0.01 eV (0.7%). Like atoms' core levels in the perfect cells differ by up to 0.04 eV, and mostly by under 0.01, so a shift of under 0.1 eV means little. Searching 47 defects again, with three times the random moves, found a state that was over 0.1 eV lower at 5 of their 154 stable charges (3%), all in oxides.", "notes": ["Sr's own line isn't given, as this defect is the reference for Sr's other forms in this crystal."], "lines": [{"line": "O 1s", "atom": "O2", "which": "the O whose bonds the defect changes most, or one of several such, which is on or near a site of its own, 2.3 Å from the nearest part of the defect", "neighbours_in_r²SCAN": "2 Ga at 1.78 Å and 1 Sr at 2.26 Å", "Bader_charge_in_r²SCAN_e": -1.34, "against": "the line of O on the same kind of site in the perfect crystal", "shift_eV": {"r²SCAN": -1.22, "HSE06": -1.24, "PBEsol": -1.17}, "shift_from_the_mean_line_of_all_its_sites_eV": {"r²SCAN": -1.1, "HSE06": -1.11, "PBEsol": -1.06}, "agreement_between_methods": "The three methods agree on the sign. They span 0.07 eV, or 6% of their mean size.", "parts_in_r²SCAN_eV": {"initial_state": -1.38, "screening": 0.16}, "alignment_and_images_included_in_r²SCAN_eV": -0.26, "reference_sites_in_r²SCAN": [{"share": 0.33, "neighbours": "4 Ga at 1.87 to 2.08 Å", "Bader_charge_e": -1.31, "shift_from_the_mean_eV": 0.1}, {"is_this_atom's": true, "share": 0.33, "neighbours": "3 Ga at 1.84 to 1.94 Å", "Bader_charge_e": -1.3, "shift_from_the_mean_eV": 0.12}, {"share": 0.33, "neighbours": "3 Ga at 1.84 to 1.94 Å", "Bader_charge_e": -1.3, "shift_from_the_mean_eV": -0.22}]}, {"line": "Ga 2p", "atom": "Ga16", "which": "of the Ga at and around the defect, the one with the largest initial-state shift, which is on or near a site of its own, 3.4 Å from the nearest part of the defect", "neighbours_in_r²SCAN": "4 O at 1.78 to 1.86 Å", "Bader_charge_in_r²SCAN_e": 1.91, "against": "the line of Ga on the same kind of site in the perfect crystal", "shift_eV": {"r²SCAN": -0.5, "HSE06": -0.51, "PBEsol": -0.48}, "shift_from_the_mean_line_of_all_its_sites_eV": {"r²SCAN": -0.45, "HSE06": -0.46, "PBEsol": -0.42}, "agreement_between_methods": "The three methods agree on the sign. They span 0.03 eV, or 6% of their mean size.", "parts_in_r²SCAN_eV": {"initial_state": -0.49, "screening": -0.01}, "alignment_and_images_included_in_r²SCAN_eV": -0.25, "reference_sites_in_r²SCAN": [{"is_this_atom's": true, "share": 0.5, "neighbours": "4 O at 1.84 to 1.87 Å", "Bader_charge_e": 1.91, "shift_from_the_mean_eV": 0.04}, {"share": 0.5, "neighbours": "6 O at 1.94 to 2.08 Å", "Bader_charge_e": 2.0, "shift_from_the_mean_eV": -0.04}]}], "structure_in_r²SCAN": {"shape": "One Sr lies on a 6-fold site of Ga, with 7 O at 2.26 to 3.02 Å. The site of Ga that holds Sr is of kind 2 of 2, which has 6 O at 1.94 to 2.07 Å in the perfect crystal.", "largest_force_eV_per_Å": 0.04, "nearest_and_most_shifted_atoms": {"columns": "atom, x, y and z (Å from the defect's middle), Bader charge (e), and initial-state shift (eV; Ga 2p and O 1s) from its own site in the perfect crystal, or for one of the defect's own atoms from its reference", "rows": ["Sr1 0.000 0.000 0.000 +1.57 –", "O2 -2.255 0.001 -0.148 -1.34 -1.38", "O3 0.597 -1.934 -1.120 -1.32 -1.21", "O4 0.598 1.934 -1.124 -1.33 -1.19", "O5 2.146 -0.002 1.062 -1.33 -0.92", "O6 -0.088 1.741 1.708 -1.32 -0.84", "O7 -0.086 -1.740 1.712 -1.32 -0.85", "O8 -1.026 0.002 -2.841 -1.30 +0.11", "Ga9 0.044 -3.125 0.238 +1.99 -0.48", "Ga10 0.042 3.126 0.230 +1.99 -0.48", "Ga11 -0.071 -1.603 -2.764 +1.89 -0.33", "Ga12 -0.069 1.606 -2.768 +1.89 -0.32", "Ga13 1.771 1.530 2.331 +1.99 -0.42", "Ga14 1.778 -1.531 2.336 +1.99 -0.42", "Ga15 3.331 0.002 -0.351 +1.89 -0.32", "Ga16 -3.024 -1.582 -0.432 +1.91 -0.49"]}, "primitive_cell_Å": ["0.0000 3.0398 0.0000", "-1.3888 0.0000 5.6410", "6.1283 -1.5199 0.0022"], "supercell_matrix": [[-2, -2, -1], [-4, 1, 0], [1, -1, -2]], "nearest_image_Å": 12.6}, "run_times": ["r²SCAN relaxation in VASP, with core levels and a triplet's single point (170 atoms): 2,371 s on 16 vCPUs (AMD EPYC).", "r²SCAN relaxation of the perfect cell in VASP, with core levels (170 atoms): 1,010 s on 16 vCPUs (AMD EPYC).", "r²SCAN single point in VASP, and its Bader charges in critic2, 2 runs (170 atoms): 614 to 784 s each on 16 vCPUs (AMD EPYC).", "r²SCAN single points without a core hole and with each, in VASP, from a semilocal warm-up, 3 runs (170 atoms): 1,229 to 2,180 s each on 16 vCPUs (AMD EPYC, Intel Xeon).", "HSE06 single point without a core hole, in VASP, from a semilocal warm-up, 2 runs (170 atoms): 2,408 to 3,098 s each on 16 vCPUs (AMD EPYC).", "HSE06 single point with a core hole, in VASP, from a semilocal warm-up, 7 runs (170 atoms): 2,048 to 3,663 s each on 16 vCPUs (AMD EPYC, Intel Xeon).", "PBEsol single points without a core hole and with each, in VASP, from a semilocal warm-up, 3 runs (170 atoms): 679 to 1,000 s each on 16 vCPUs (AMD EPYC).", "PBEsol single point without a core hole, in VASP, from a semilocal warm-up (170 atoms): 371 s on 16 vCPUs (AMD EPYC)."]}